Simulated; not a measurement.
{"formula": "CaMoO4", "space_group": "I4_1/a", "property": "band gap under pressure", "method": {"name": "r²SCAN, from cells of slightly less and more volume with the shape and atoms relaxed, at 0 K", "program": "dft", "known_error": "In our tests of r²SCAN on nine mostly stiff crystals without moments, the gap's dE/d ln V was on average 1.0 eV from the measured one and its dE/dP 7 meV per GPa, though a soft crystal's error per GPa can be many times that."}, "notes": ["The remaining notes are on the crystal's structure and ground state.", "In a wide-gap oxide of Ti, V, Nb, Ta, Mo or W, the gap in r²SCAN is typically 0 to 15% below the measured edge of absorption, by our tests."], "caution": "Some of these results are doubtful; see the notes after them.", "values": {"gap_slope_with_pressure_meV_per_GPa": -8.3, "gap_slope_with_log_volume_eV": 0.69, "least_direct_gap_slope_with_log_volume_eV": 0.69, "hydrostatic_bulk_modulus_GPa": 84.1}, "measured": ["The measured bulk modulus is 82 ± 7 GPa (quoted by Errandonea et al., arXiv:cond-mat/0504133, 2005).", "Crystals usually soften as they warm, so a modulus that is measured at room temperature tends to lie below the true one at 0 K.", "Measured: bulk modulus 81 GPa (powellite, single crystal, 298 K, adiabatic).", "Measured: bulk modulus 82 GPa (high-pressure X-ray diffraction).", "Measured: bulk modulus 80 GPa."], "structure": {"origin_choice": 2, "cell": {"a": 5.226, "c": 11.383}, "sites": [["Ca", "4a", 0, 0.25, 0.125], ["Mo", "4b", 0, 0.25, 0.625], ["O", "16f", 0.1506, 0.0075, 0.7097]], "relaxed_in": "r²SCAN", "starting_structure": "a measured one from the Crystallography Open Database"}, "ground_state": {"method": "r²SCAN", "program": "dft", "energy_above_hull_meV_per_atom": 0, "band_gap_eV": 3.8, "magnetic_order": "none"}, "notes_on_the_results": {"notes": ["With 2% less and more volume (steps of 0.02 in ln V), and the shape and atoms relaxed, the pressure changes by +1.77 and −1.60 GPa, which is a bulk modulus of 84.1 GPa. Each 1% of volume changes a by 0.30% and c by 0.41%.", "The r²SCAN gap changes by −13 meV when squeezed and by +15 meV when stretched, so dE/d ln V is 0.69 eV and dE/dP is −8.3 meV per GPa.", "The gap stays direct, so the least direct gap has nearly the same slope.", "A slope of under 1 eV in the volume is within the method's error, so even its sign is unsure.", "The remaining notes are on the crystal's structure and ground state.", "Learned potentials relaxed some other structures of this formula and put them higher, and DFT didn't calculate them, so one may still be lower."]}, "run_times": {"this_property": ["r²SCAN relaxation in a fixed cell, 5 runs (12 atoms, 245 k-points): from 4 s (2 steps) to 13 s (5 steps) on 16 vCPUs, summing to 38 s.", "r²SCAN single point with band energies, 3 runs (12 atoms, 75 k-points, bands at 24 k-points): 3 to 4 s each on 4 vCPUs (AMD EPYC), summing to 11 s.", "Together these used 11 vCPU-minutes."]}}